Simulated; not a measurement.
{"formula": "CuCoF4", "space_group": "Cmmm", "property": "shifts of the vibrations at Γ with pressure", "method": {"name": "harmonic modes at Γ, from force constants by displacements in r²SCAN+U, in cells with 2% less and more volume, with the shape and atoms relaxed, in the same magnetic order", "program": "The DFT code, with our own scripts for the modes and their slopes", "known_error": "We haven't tested a magnet's slopes against measurement, but in 14 insulators without moments, half of 62 measured slopes, all under 10 cm⁻¹ per GPa, were met within 0.4."}, "notes": ["A Grüneisen parameter is −d ln ν/d ln V, and a slope is that times the frequency over the bulk modulus, both at zero pressure and 0 K.", "A line whose frequency is imaginary or zero is given no shift.", "In our tests, two codes' Grüneisen parameters differed by up to 0.15 for lines above 170 cm⁻¹, and mostly by up to 0.4 for those from 90 to 150, and none under 90 was compared. For a line near 90 cm⁻¹ that pressure softens fast, they were −5.9 and −4.4.", "Polar modes are taken at their transverse frequencies.", "A negative frequency is an imaginary one.", "The remaining notes are on the crystal's structure and ground state.", "r²SCAN+U can choose the wrong magnetic order, or give one to a crystal that really has none."], "caution": "Some of these results are doubtful; see the notes after them.", "values": {"highest_mode_slope_cm-1_per_GPa": null, "highest_mode_gruneisen_parameter": null, "least_gruneisen_parameter_of_modes_from_50_cm-1": null, "modes": [{"frequency_cm-1": -163, "symmetry": "B2g", "allowed_in": "Raman", "gruneisen_parameter": null, "slope_cm-1_per_GPa": null, "kinetic_energy_and_motion": "F 100%; stretches Cu–F"}, {"frequency_cm-1": 67, "symmetry": "B1g", "allowed_in": "Raman", "gruneisen_parameter": null, "slope_cm-1_per_GPa": null, "kinetic_energy_and_motion": "F 100%"}, {"frequency_cm-1": 167, "symmetry": "B1u", "allowed_in": "infrared", "gruneisen_parameter": null, "slope_cm-1_per_GPa": null, "kinetic_energy_and_motion": "Cu 44%, Co 42%"}, {"frequency_cm-1": 171, "symmetry": "B2u", "allowed_in": "infrared", "gruneisen_parameter": null, "slope_cm-1_per_GPa": null, "kinetic_energy_and_motion": "F 71%, Co 28%"}, {"frequency_cm-1": 206, "symmetry": "B3u", "allowed_in": "infrared", "gruneisen_parameter": null, "slope_cm-1_per_GPa": null, "kinetic_energy_and_motion": "F 57%, Cu 43%"}, {"frequency_cm-1": 248, "symmetry": "B3u", "allowed_in": "infrared", "gruneisen_parameter": null, "slope_cm-1_per_GPa": null, "kinetic_energy_and_motion": "Co 43%, F 33%, Cu 24%"}, {"frequency_cm-1": 249, "symmetry": "B1g", "allowed_in": "Raman", "gruneisen_parameter": null, "slope_cm-1_per_GPa": null, "kinetic_energy_and_motion": "F 100%"}, {"frequency_cm-1": 268, "symmetry": "B3g", "allowed_in": "Raman", "gruneisen_parameter": null, "slope_cm-1_per_GPa": null, "kinetic_energy_and_motion": "F 100%; stretches Co–F"}, {"frequency_cm-1": 275, "symmetry": "B2u", "allowed_in": "infrared", "gruneisen_parameter": null, "slope_cm-1_per_GPa": null, "kinetic_energy_and_motion": "Cu 43%, Co 41%, F 16%"}, {"frequency_cm-1": 312, "symmetry": "B1u", "allowed_in": "infrared", "gruneisen_parameter": null, "slope_cm-1_per_GPa": null, "kinetic_energy_and_motion": "F 68%, Cu 24%; stretches Cu–F"}, {"frequency_cm-1": 368, "symmetry": "B1u", "allowed_in": "infrared", "gruneisen_parameter": null, "slope_cm-1_per_GPa": null, "kinetic_energy_and_motion": "F 80%, Co 20%; stretches Co–F"}, {"frequency_cm-1": 397, "symmetry": "Ag", "allowed_in": "Raman", "gruneisen_parameter": null, "slope_cm-1_per_GPa": null, "kinetic_energy_and_motion": "F 100%; stretches Co–F and Cu–F"}, {"frequency_cm-1": 410, "symmetry": "B3u", "allowed_in": "infrared", "gruneisen_parameter": null, "slope_cm-1_per_GPa": null, "kinetic_energy_and_motion": "F 72%, Co 27%; stretches Co–F"}, {"frequency_cm-1": 470, "symmetry": "B2u", "allowed_in": "infrared", "gruneisen_parameter": null, "slope_cm-1_per_GPa": null, "kinetic_energy_and_motion": "F 75%, Cu 24%; stretches Cu–F"}, {"frequency_cm-1": 530, "symmetry": "Ag", "allowed_in": "Raman", "gruneisen_parameter": null, "slope_cm-1_per_GPa": null, "kinetic_energy_and_motion": "F 100%; stretches Cu–F and Co–F"}], "bulk_modulus_GPa": 121, "percent_change_of_axes_for_1_percent_of_volume": {"a": 0.41, "b": 0.36, "c": 0.24}}, "structure": {"cell": {"a": 6.597, "b": 6.375, "c": 3.243}, "sites": [["Cu", "2a", 0, 0, 0], ["Co", "2c", 0.5, 0, 0.5], ["F", "4h", 0.2002, 0, 0.5], ["F", "4i", 0, 0.2969, 0]], "relaxed_in": "r²SCAN+U (U = 2.3 eV on Co)", "starting_structure": "a calculated one from the Open Quantum Materials Database"}, "ground_state": {"method": "r²SCAN+U", "program": "dft", "energy_above_hull_meV_per_atom": 19, "magnetic_order": "ferrimagnetic"}, "notes_on_the_results": {"notes": ["An imaginary frequency means that in r²SCAN+U the crystal would distort along that vibration. Moving the atoms along the vibration at 163i cm⁻¹ would lower the space group to C2/m.", "No shift counts as a value, since the structure is unstable as calculated.", "Its harmonic spectrum, by frozen waves, has a mode of 163i cm⁻¹ at Γ, so the crystal may distort at 0 K, and all of this is for the undistorted structure.", "The remaining notes are on the crystal's structure and ground state.", "The crystal has moments on Cu, which has no U, and in our tests on such compounds the gap in r²SCAN+U was typically a third of HSE06's."]}, "run_times": {"this_property": ["r²SCAN+U relaxation in a fixed cell, 6 runs (6 atoms, 512 k-points, spin-polarised): from 8 s (1 step) to 12 s (3 steps) on 16 vCPUs (AMD EPYC), summing to 63 s.", "r²SCAN+U finite-difference Γ-point phonons with their ground state, 3 runs (6 atoms, 512 k-points, spin-polarised): 2.1 to 2.4 min each on 16 vCPUs (Intel Xeon), summing to 6.7 min.", "Together these used 2.1 vCPU-hours."]}}